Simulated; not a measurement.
{"formula": "ZrCoGe", "space_group": "Pnma", "property": "plasma frequency and Fermi velocity", "method": {"name": "r²SCAN", "program": "The DFT code and BoltzTraP2 26.3.1", "known_error": "In our tests on 28 metals, its plasma frequencies missed the measured ones by 13% in the median and were mostly too high, most of all in the magnets Fe and FeSn, at 1.7 and 2.6 times the measured."}, "notes": ["BoltzTraP2 interpolated the bands from 314 irreducible k-points. The sums over the Fermi surface are at 300 K, without spin–orbit coupling. The plasma frequency is Drude's, unscreened. All electrons are taken to have one mean free path λ, which isn't calculated. Correlations that make electrons heavier are left out.", "These are the figures of the magnetic order that is given, and can change much with that order.", "The remaining notes are on the crystal's structure and ground state.", "r²SCAN can give a metal moments that are too large, or that the real one lacks, and can choose the wrong order."], "caution": "The crystal's structure or ground state is in some doubt; see the notes after the results.", "structure": {"cell": {"a": 6.541, "b": 4.031, "c": 7.104}, "sites": [["Zr", "4c", 0.0017, 0.25, 0.2062], ["Co", "4c", 0.3511, 0.25, 0.9308], ["Ge", "4c", 0.2229, 0.25, 0.6004]], "relaxed_in": "r²SCAN", "starting_structure": "a calculated one from the Materials Project"}, "values": {"plasma_frequency_eV": 2.32, "rms_fermi_velocity_1e5_m_per_s": 2.18, "resistivity_times_mean_free_path_1e-16_ohm_m2": 21.7, "lowest_plasma_frequency_eV": 2.06, "highest_plasma_frequency_eV": 2.54, "resistivity_times_mean_free_path_along_best_axis_1e-16_ohm_m2": 18.9, "resistivity_times_mean_free_path_along_worst_axis_1e-16_ohm_m2": 26.3}, "ground_state": {"method": "r²SCAN", "program": "dft", "energy_above_hull_meV_per_atom": 0, "magnetic_order": "antiferromagnetic"}, "notes_on_the_results": {"notes": ["The plasma frequency is 2.54 eV along b, 2.33 along c and 2.06 along a, with a root mean square of 2.32.", "The resistivity times λ is 18.9 × 10⁻¹⁶ Ω m² along b, 21.0 along c and 26.3 along a, with a harmonic mean of 21.7.", "The remaining notes are on the crystal's structure and ground state.", "Learned potentials relaxed some other structures of this formula and put them higher, and DFT didn't calculate them, so one may still be lower."]}, "run_times": {"this_property": ["r²SCAN single point with band energies, 3 runs (12 atoms, 450 k-points, spin-polarised): from 61 s (bands at 117 k-points) to 84 s (bands at 314 k-points) on 16 vCPUs (AMD EPYC), summing to 3.6 min.", "BoltzTraP2, band interpolation and Boltzmann transport, 2 runs (12 atoms, 14 bands): 3 s (117 irreducible k-points) and 5 s (314 irreducible k-points) on 4 vCPUs (AMD EPYC).", "Together these used 58 vCPU-minutes."]}}